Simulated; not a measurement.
{"formula": "CsCu3TiS4", "space_group": "P2_1/m", "property": "band gap", "method": {"name": "HSE06, without phonons or spin–orbit coupling, but for the values that name the coupling", "program": "dft", "known_error": "In our tests on nine compounds of Cu with an early transition metal, HSE06 was usually too wide, by 0.3 eV on average, and in two such oxides of Ag it was within 0.25."}, "notes": ["HSE06's band edges were sought on its k-mesh, at points where the ground state's bands lie at or near their edges, and where its own levels pointed to a narrower gap. So a place that symmetry doesn't fix is usually taken from those bands, and is only rough.", "Coordinates of k are in the reciprocal axes of the conventional cell."], "values": {"band_gap_eV": 2.55, "gap_type": "indirect", "valence_top_at": "near k = (0.4, 0, 0.22)", "conduction_bottom_at": "Γ", "least_direct_gap_eV": 2.84, "least_direct_gap_at": "near k = (0.4, 0, 0.22)", "band_gap_with_spin_orbit_eV": 2.54}, "structure": {"cell": {"a": 5.561, "b": 7.524, "c": 10.069, "beta": 105.68}, "sites": [["Cs", "2e", 0.2005, 0.25, 0.3743], ["Cu", "2e", 0.6471, 0.25, 0.7972], ["Cu", "4f", 0.2697, 0.5054, 0.004], ["Ti", "2e", 0.1461, 0.25, 0.7949], ["S", "2e", 0.0161, 0.25, 0.9964], ["S", "2e", 0.8127, 0.25, 0.6136], ["S", "4f", 0.3902, 0.0028, 0.7997]], "relaxed_in": "r²SCAN", "starting_structure": "a calculated one from the Open Quantum Materials Database"}, "ground_state": {"method": "r²SCAN", "program": "dft", "energy_above_hull_meV_per_atom": 9, "band_gap_eV": 1.71, "magnetic_order": "none"}, "notes_on_the_results": {"notes": ["The gap with spin–orbit coupling is HSE06's, less the 0.01 eV that the coupling takes from the gap in r²SCAN on this structure.", "The remaining notes are on the crystal's structure and ground state.", "The crystal lies 9 meV per atom above another structure of this formula, one from our own calculations in space group Pma2."]}, "run_times": {"this_property": ["HSE06 single point with band energies (18 atoms, 30 k-points, bands at 8 k-points): 41 s on 16 vCPUs (Intel Xeon).", "r²SCAN+SOC single point with band energies (18 atoms, 24 k-points, with a search for the band edges over many further k-points): 26 s on 16 vCPUs (Intel Xeon).", "Together these used 18 vCPU-minutes.", "Of these, the runs added for a study of the band edges with spin–orbit coupling (methods run: r²SCAN+SOC) used 6.9 vCPU-minutes.", "A calculation may also rest on runs that weren't added for it."]}}